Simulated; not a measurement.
{"formula": "YMnInS3", "space_group": "Pnma", "property": "orbital make-up of the electronic states", "method": {"name": "r²SCAN+rVV10, with Löwdin's projections of the states", "program": "our DFT code", "known_error": "In our tests on 61 crystals, our DFT code and VASP agreed within 0.05 eV on a centre and 1 point on a share nine times in ten, but another choice of orbitals often changes a share by 10 to 60% of itself, and typically moves a centre by 0.1 eV, or by 0.3 for an early metal's d and 0.7 for a metal's p."}, "notes": ["Our DFT code projects the states on free atoms' orbitals, made orthogonal by Löwdin's method, and our own script averages over energy, so counts and shares are approximate.", "A shell's centre is the mean energy of the middle 80% of its filled states, over all its element's atoms, and its marks are the means around their 10% and 90% points. Its count includes its share of the bonds, so a formally empty shell has one too.", "Energies are from the valence-band top, and states are counted down to −12 eV, or −17 for Y 4d, In 5s, In 5p and S 3p. A shell may have gaps between its marks, so its centre is a mean and needn't be a level. Weight in a distant band can pull a mark far out, and the centre too.", "The shares of the highest filled and the lowest empty state are means over any states that are degenerate with them. Those within 0.3 eV can differ, since a flatter band nearby can outweigh that state.", "The rest of the states lies in shells that aren't named, such as most elements' outer s, or in no orbital, as between the atoms. Most metals' empty p shells aren't projected on, so their neighbours' counts and shares take in part of that weight.", "The d shell of Y is wide enough to take in part of the neighbours' states, so its weight in the filled states can be too high.", "These states are calculated without spin–orbit coupling, which would split In 5p.", "The remaining notes are on the crystal's structure and ground state.", "Without a U, the gap in r²SCAN+rVV10 of a compound with moments on an open d shell can be several times too narrow.", "r²SCAN+rVV10 can choose the wrong magnetic order, or give one to a crystal that really has none."], "structure": {"cell": {"a": 13.666, "b": 3.956, "c": 10.922}, "sites": [["Y", "4c", 0.0251, 0.25, 0.1545], ["Mn", "4c", 0.4648, 0.25, 0.9086], ["In", "4c", 0.2455, 0.25, 0.4717], ["S", "4c", 0.1015, 0.25, 0.9262], ["S", "4c", 0.3567, 0.25, 0.7364], ["S", "4c", 0.4327, 0.25, 0.1207]], "relaxed_in": "r²SCAN+rVV10", "starting_structure": "a calculated one from the Open Quantum Materials Database"}, "values": {"filled_shells": {"Y 4d": {"electrons_per_atom": 1.8, "centre_eV": null, "lower_mark_eV": null, "upper_mark_eV": -1.4}, "Mn 3d": {"electrons_per_atom": 5.3, "centre_eV": -3.01, "lower_mark_eV": -4.5, "upper_mark_eV": -1.1}, "In 5s": {"electrons_per_atom": 1.8, "centre_eV": -2.96, "lower_mark_eV": -5.4, "upper_mark_eV": -0.6}, "In 5p": {"electrons_per_atom": 1.0, "centre_eV": null, "lower_mark_eV": null, "upper_mark_eV": -1.4}, "S 3p": {"electrons_per_atom": 4.8, "centre_eV": -2.94, "lower_mark_eV": -4.8, "upper_mark_eV": -1.2}}, "shares_within_0.3_eV_of_the_valence_band_top_percent": {"S 3p": 55, "In 5s": 19, "Mn 3d": 16, "Y 4d": 3, "In 5p": 3, "the rest": 4}, "shares_within_0.3_eV_of_the_conduction_band_bottom_percent": {"Mn 3d": 46, "Y 4d": 26, "In 5p": 9, "S 3p": 8, "In 5s": 1, "the rest": 9}, "shares_of_the_highest_filled_state_percent": {"S 3p": 56, "In 5s": 26, "Mn 3d": 7, "In 5p": 4, "Y 4d": 3, "the rest": 3}, "shares_of_the_lowest_empty_state_percent": {"Y 4d": 37, "Mn 3d": 36, "In 5p": 10, "S 3p": 9, "the rest": 7}}, "ground_state": {"method": "r²SCAN+rVV10", "program": "our DFT code", "energy_above_hull_meV_per_atom": 96, "magnetic_order": "antiferromagnetic"}, "notes_on_the_results": {"notes": ["Part of Y 4d lies far down, among the s bands, which pull its lower mark down to −12.3 eV, and can pull its centre too, which comes out at −4.07 eV, so neither is given as a value.", "Part of In 5p lies far down, among the s bands, which pull its lower mark down to −12.6 eV, and can pull its centre too, which comes out at −4.58 eV, so neither is given as a value."]}, "run_times": {"this_property": ["Our DFT code, r²SCAN+rVV10 single point with density of states (24 atoms, 63 k-points, 280-point k-mesh for the density of states, spin-polarised): 8.8 min on 16 vCPUs (Intel Xeon)."]}}